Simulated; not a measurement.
{"formula": "MoMn8Ru3", "space_group": "P3m1", "property": "altermagnetism and spin splitting", "method": {"name": "r²SCAN", "program": "dft", "known_error": "Its classing of a given order agreed with a second analysis for all 137 antiferromagnets in our tests, so it is as sure as the calculated order and structure."}, "notes": ["The remaining notes are on the crystal's structure and ground state.", "A non-collinear magnetic order, of which none was calculated, may be lower.", "r²SCAN can give a metal moments that are too large, or that the real one lacks, and can choose the wrong order."], "caution": "The crystal's structure or ground state is in some doubt; see the notes after the results.", "values": {"is_altermagnet": false, "largest_spin_moment_within_a_sphere_μB": 2.88}, "structure": {"cell": {"a": 4.793, "c": 7.778}, "sites": [["Mo", "1a", 0, 0, 0], ["Mn", "1b", "1/3", "2/3", 0.0697], ["Mn", "1b", "1/3", "2/3", 0.57], ["Mn", "3d", 0.1599, 0.8401, 0.3208], ["Mn", "3d", 0.5072, 0.4928, 0.8171], ["Ru", "1a", 0, 0, 0.6422], ["Ru", "1c", "2/3", "1/3", 0.1371], ["Ru", "1c", "2/3", "1/3", 0.4988]], "relaxed_in": "r²SCAN", "starting_structure": "a calculated one from the Alexandria database"}, "ground_state": {"method": "r²SCAN", "program": "dft", "energy_above_hull_meV_per_atom": 217, "magnetic_order": "antiferromagnetic"}, "notes_on_the_results": {"notes": ["In the calculated order, spins are opposed in 2/3 of the Mn4–Mn4 pairs at 2.29 Å and in 2/3 of the Mn3–Mn3 pairs at 2.30 Å. An element's sites are numbered as they come in the structure. The real crystal's pattern can be another.", "It isn't an altermagnet, since a translation takes one spin's atoms to the other's, which makes the two spins' bands the same at every k-point. None of the orders that were searched is one.", "The remaining notes are on the crystal's structure and ground state.", "In its magnetic order, a distortion strains the crystal by up to 0.8% and shifts atoms by up to 0.07 Å, which is averaged out in the structure that is given."]}}